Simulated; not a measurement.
{"property": "migration barrier, by several methods", "host": "Si3N4", "host_structure": "β-phase", "defect": "interstitial He", "charge": 0, "unpaired_electrons": 0, "definition": "The highest point of the lowest path that was found on which the guest can travel without end in at least one direction, counted from the defect's lowest form (a form is a relaxed local minimum), at a fixed charge and spin. As for diffusion in equilibrium, the path needn't pass through that form, though a guest that starts there has to get out of it first. The guest may take a host atom's site while that atom stays beside it (within 3.3 Å for the lowest form, unless the path has a lower one, and about 4.3 Å on the way, or 0.3 Å more in the larger cell). It leaves out the energy to form the defect, and any trapping at others. That path is r²SCAN's, for travel along [0 0 1]. Only this charge was tried. It needn't be the stable one at a given Fermi level.", "in_every_method": "The structures are r²SCAN's, in fixed supercells on the host's r²SCAN lattice, and the other methods' values are at those. A method shares the doubts of those that it builds on. There is no zero-point, thermal or spin–orbit term, and the two functionals have no added dispersion term. The values are for supercells with no spin polarisation, and a state with opposite moments on two parts of the defect can be lower.", "check_against_measurements": "Only the two functionals were set against measurements of anything like this defect. The search can miss a lower form or path, which no later method would mend, and a measured barrier can include trapping or be along a harder direction.", "methods": [{"method": "r²SCAN", "program": "dft", "how": "Plane-wave PAW DFT, on the host's r²SCAN lattice, with the supercell fixed and all atoms free. Forms were relaxed from many starts and joined by climbing-image elastic bands, in r²SCAN at 420 eV, in 126 sites with one mean-value k-point. The search then went on from its low forms and hops in 280 sites with the Γ point. In all it took 52 relaxations and 31 bands in r²SCAN. r²SCAN's barrier is from single points on the deciding structures, at 520 eV with one mean-value k-point. Those runs were made earlier, and aren't among the times below.", "known_error": "It missed 10 loosely measured barriers of interstitials, most in nitrides, by 0.43 eV on average (at worst 1.15 too low).", "barrier_eV": 0.0}, {"method": "HSE06", "program": "dft", "how": "r²SCAN's value, plus the change from r²SCAN to HSE06 in self-consistent single points, in 126 sites at 520 eV with one mean-value k-point.", "known_error": "With its own structures it did about as well as r²SCAN on those.", "barrier_eV": 0.0}, {"method": "RPA+ on r²SCAN's orbitals", "program": "dft", "how": "r²SCAN's value, plus the change from r²SCAN to exact exchange with random-phase correlation and a local short-range correction, evaluated once on r²SCAN's orbitals. That is for the whole cell of 126 sites at 500 eV, without the cores' correlation, at the one k-point (½, ½, 0).", "known_error": "It wasn't checked on this sort of defect, and was no nearer than r²SCAN to other guests' measured barriers. Another k-point moved its change by up to 0.24 eV in a test with a small gap, and by 0.03 or less in four others.", "doubts": ["Some of these results are doubtful; see the notes after them."], "barrier_eV": 0.0, "each_run_with_its_scf": ["25.0 minutes on 32 vCPUs, with 24 GiB", "23.9 minutes on 32 vCPUs, with 24 GiB"], "notes_on_the_results": {"doubts": ["In this method r²SCAN's two structures are level within 0.03 eV, so they probably aren't its own minimum and saddle, and its own barrier may be higher."]}}, {"method": "RPA+ on HSE06's orbitals", "program": "dft", "how": "HSE06's value, plus the change from HSE06 to exact exchange with random-phase correlation and a local short-range correction, evaluated once on HSE06's orbitals. That is for the whole cell of 126 sites at 500 eV, without the cores' correlation, at the one k-point (½, ½, 0).", "known_error": "It wasn't checked on this sort of defect, and was no nearer than r²SCAN to other guests' measured barriers. Other k-points moved its change by up to 0.05 eV in five hops in Si and Ge.", "doubts": ["Some of these results are doubtful; see the notes after them."], "barrier_eV": 0.0, "each_run_with_its_scf": ["29.5 minutes on 32 vCPUs, with 31 GiB", "30.8 minutes on 32 vCPUs, with 31 GiB"], "notes_on_the_results": {"doubts": ["In this method r²SCAN's two structures are level within 0.03 eV, so they probably aren't its own minimum and saddle, and its own barrier may be higher."]}}, {"method": "CCSD(T) embedded in RPA+", "program": "dft", "how": "The value in RPA+ on HSE06's orbitals, plus the change when coupled cluster with singles, doubles and perturbative triples replaces it for 50 electrons on and around 1 He, 6 N and 3 Si, in the same cell and at the same k-point. It keeps about 8 to 11 virtual natural orbitals for each occupied one, with an MP2 correction for more. The rest of the crystal stays in RPA+.", "known_error": "It wasn't checked on this sort of defect, and was no nearer than r²SCAN to other guests' measured barriers. A larger region or more virtual orbitals moved it by up to 0.03 eV in five simple closed-shell hops.", "doubts": ["Some of these results are doubtful; see the notes after them."], "barrier_eV": 0.0, "each_run_with_its_scf_and_rpa": ["55.8 minutes on 32 vCPUs, with 38 GiB", "56.0 minutes on 32 vCPUs, with 38 GiB"], "notes_on_the_results": {"doubts": ["In this method r²SCAN's two structures are level within 0.03 eV, so they probably aren't its own minimum and saddle, and its own barrier may be higher."]}}], "warnings_in_those_runs": {"correlation_precision": "With these settings, the correlated method runs partly below double precision."}, "structures": {"about": "r²SCAN's places in the smaller cell, in Å, of the atoms near the change, at the minimum and then at the saddle, where like atoms are paired by nearness. The saddle needn't lie beside the minimum, so the arrows needn't show a single hop, and an atom's periodic image may be nearer to the guest than the place that is shown. A star marks CCSD(T)'s region.", "unit_cell_ang": [[7.605, 0.0, 0.0], [-3.803, 6.587, 0.0], [0.0, 0.0, 2.906]], "supercell_ang": [[0.0, 0.0, 8.717], [0.0, 13.173, 0.0], [-11.408, -6.587, 0.0]], "atoms": ["He* 0.00 0.00 0.00 → 0.00 0.00 -0.56", "N* -2.44 0.20 0.03 → -2.42 0.20 0.03", "N* 1.05 -2.21 0.03 → 1.04 -2.20 0.03", "N* 1.40 2.01 0.03 → 1.39 2.00 0.03", "N* -1.01 2.17 -1.41 → -1.03 2.19 -1.42", "N* -1.37 -1.96 -1.41 → -1.38 -1.98 -1.42", "N* 2.39 -0.20 -1.41 → 2.41 -0.20 -1.42", "Si* -2.22 -1.52 0.03 → -2.22 -1.52 0.03", "Si* -0.20 2.69 0.03 → -0.21 2.69 0.03", "Si* 2.43 -1.16 0.03 → 2.43 -1.16 0.03", "N -1.37 -1.96 1.48 → -1.37 -1.96 1.48", "N -1.01 2.17 1.48 → -1.01 2.17 1.48", "N 2.39 -0.20 1.48 → 2.39 -0.20 1.48", "Si 0.22 -2.68 -1.42 → 0.21 -2.68 -1.42", "Si 2.22 1.53 -1.42 → 2.22 1.53 -1.42", "Si -2.43 1.16 -1.42 → -2.43 1.16 -1.42", "Si -2.43 1.16 1.48 → -2.42 1.15 1.48", "Si 0.22 -2.68 1.48 → 0.22 -2.68 1.48", "Si 2.22 1.53 1.48 → 2.22 1.52 1.48"]}, "run_times": ["r²SCAN single point, in the DFT code, 2 runs (127 atoms): 11 s each on 16 vCPUs (AMD EPYC).", "HSE06 single point, in the DFT code, 2 runs (127 atoms): 85 to 87 s each on 16 vCPUs (AMD EPYC).", "RPA+ single point on r²SCAN's orbitals, in the DFT code, 2 runs (127 atoms): 1,433 to 1,502 s each on 32 vCPUs (AMD EPYC).", "RPA+ single point on HSE06's orbitals, in the DFT code, 2 runs (127 atoms): 1,770 to 1,848 s each on 32 vCPUs (AMD EPYC).", "CCSD(T) within RPA+ single point on HSE06's orbitals, in the DFT code, 2 runs (127 atoms): 3,351 to 3,363 s each on 32 vCPUs (AMD EPYC)."]}